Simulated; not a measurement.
{"formula": "PrPdCd", "space_group": "P-62m", "property": "electric field gradients and quadrupole couplings", "method": {"name": "r²SCAN", "program": "our DFT code", "known_error": "In our tests on 74 crystals, 83 quadrupole couplings of various elements lay typically 10% from the measured ones, and within 25% four times in five, though small ones can be far off."}, "notes": ["The gradients are for atoms at rest. Vzz is the tensor's principal value of largest size. A coupling is the size of eQVzz/h, for the isotope's tabulated quadrupole moment Q (Stone, IAEA, INDC(NDS)-0833, 2021). A site's number counts its element's sites in the structure's order.", "In our tests on five metals of lanthanides with 4f in the core, each relaxed in both codes, our DFT code's and VASP's gradients at atoms other than the lanthanide and Pt differed by up to a quarter, and small ones and their asymmetries by more.", "Any hyperfine field from the 4f moments of Pr is left out.", "The remaining notes are on the crystal's structure and ground state.", "Pr is calculated as trivalent, with its 4f electrons held in the core, so their moment and levels are left out. Its PAW file is pslibrary's, regenerated with an added f projector that was set by agreement with VASP."], "caution": "Some of these results are doubtful; see the notes after them.", "values": {"sites": {"Pr": {"Vzz_1e21_V_per_m2": null}, "Pd1": {"Vzz_1e21_V_per_m2": -0.29, "asymmetry": 0.0, "Vzz_axis": "along c", "isotope": "105Pd", "quadrupole_coupling_size_MHz": 4.7, "highest_NQR_line_MHz": 1.41}, "Pd2": {"Vzz_1e21_V_per_m2": 11.2, "asymmetry": 0.0, "Vzz_axis": "along c", "isotope": "105Pd", "quadrupole_coupling_size_MHz": 178, "highest_NQR_line_MHz": 53.4}, "Cd": {"Vzz_1e21_V_per_m2": -1.71, "asymmetry": 0.59}}}, "structure": {"cell": {"a": 7.726, "c": 4.051}, "sites": [["Pr", "3f", 0.4082, 0, 0], ["Pd", "1a", 0, 0, 0], ["Pd", "2d", "1/3", "2/3", 0.5], ["Cd", "3g", 0.7504, 0, 0.5]], "relaxed_in": "r²SCAN", "starting_structure": "a measured one from the Crystallography Open Database"}, "ground_state": {"method": "r²SCAN", "program": "our DFT code", "energy_above_hull_meV_per_atom": 0, "magnetic_order_without_4f_moments": "none"}, "notes_on_the_results": {"notes": ["In 10²¹ V/m², Vzz comes out as +1.67 (asymmetry 0.18) at Pr. That isn't given as a value, since the 4f electrons are frozen as a round shell, which leaves out their own gradient.", "At Pd1, a coarser mesh of k-points changes the gradient by 20%.", "By Löwdin's projections, Pd1's d orbitals hold 9.53 electrons, and dxy + dx²−y² − (dxz + dyz)/2 − dz² is −0.04, with z along the axis of Vzz; Pd2's d orbitals hold 9.39 electrons, and dxy + dx²−y² − (dxz + dyz)/2 − dz² is +0.03, with z along the axis of Vzz. These counts move charge from anions to cations, so they compare only between sites with like neighbours, and to about 0.03 electron. A positive imbalance makes Vzz more positive, but uneven p orbitals, which aren't counted, often outweigh it.", "The gradient at Pd1 and Pd2 is what is left of large parts that cancel. In our repeats of gradients over 0.3 × 10²¹ V/m² that passed our other checks, our DFT code's and VASP's sizes differed by over a quarter at 3 of 36 sites of Pd and 12 of 55 of Pt.", "At Cd, a coarser mesh of k-points may change the gradient by up to a quarter, or by 0.04 × 10²¹ V/m² where it is small."]}, "run_times": {"this_property": ["Our DFT code, r²SCAN single point with electric field gradients (9 atoms, 2,420 k-points): 40 s on 16 vCPUs (AMD EPYC).", "Our DFT code, r²SCAN single point with electric field gradients (9 atoms, 1,296 k-points): 77 s on 4 vCPUs (AMD EPYC).", "Our DFT code, r²SCAN single point (9 atoms, 588 k-points): 56 s on 4 vCPUs (AMD EPYC).", "Together these used 20 vCPU-minutes."]}}